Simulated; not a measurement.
{"formula": "ZnS", "space_group": "P6_3mc", "property": "point defect", "of": {"defect": "O on S's site", "site": ["S", "2b", "1/3", "2/3", 0.8438]}, "method": {"name": "r²SCAN supercell at one k-point, searched from several starting structures in PBEsol, corrected for its size, and set against HSE06's band edges", "program": "VASP 6.6.1, with our DFT code for the band edges and the permittivity, and pydefect 0.10.1 for the correction", "known_error": "This sort of defect wasn't checked systematically, but donors' levels deeper than 0.1 eV were 0.4 eV from measured ones on average, and anion vacancies' 0.6 eV; formation energies were 0.5 eV off for Schottky and Frenkel pairs, nearly all in halides, and a like calculation of neutral oxygen vacancies was 0.8 eV off."}, "notes": ["O₂ is taken as no richer than at 1000 K and 1 bar, and all else is at 0 K.", "The remaining notes are on the crystal's structure and ground state.", "The gap in r²SCAN is typically 20 to 30% too narrow, by our tests."], "caution": "Some of these results are doubtful; see the notes after them.", "values": {"host_band_gap_eV": 3.39, "stable_charges": [0], "transition_levels": [], "formation_energy_with_fermi_level_at_valence_band_top_eV": {"0": 0.62, "-1": 4.34, "-2": 8.29}, "formation_energy_with_fermi_level_in_mid_gap_eV": 0.62, "growth_for_these_energies": {"favours_the_defect": "most", "chemical_potentials_from_elements_at_0_K_eV": {"O": -3.27, "S": -1.96}, "in_equilibrium_with": ["solid ZnO from the Materials Project"]}}, "structure": {"cell": {"a": 3.81, "c": 24.913}, "sites": [["Zn", "2a", 0, 0, 0], ["Zn", "2b", "1/3", "2/3", 0.1249], ["Zn", "2b", "1/3", "2/3", 0.3751], ["Zn", "2b", "1/3", "2/3", 0.75], ["S", "2a", 0, 0, 0.0937], ["S", "2b", "1/3", "2/3", 0.2186], ["S", "2b", "1/3", "2/3", 0.4688], ["S", "2b", "1/3", "2/3", 0.8438]], "relaxed_in": "r²SCAN", "starting_structure": "a measured one from the Crystallography Open Database"}, "ground_state": {"method": "r²SCAN", "program": "our DFT code", "energy_above_hull_meV_per_atom": 0, "magnetic_order": "none"}, "notes_on_the_results": {"notes": ["Charges from +2 to −2 were calculated, in a supercell of 112 atoms whose images lie 10.1 Å apart. There, at one mean-value k-point, away from Γ, VASP relaxed 17 defect structures with PBEsol, and then, with r²SCAN, the best at each charge that the defect held. A relaxation stops, often at its first step in the second functional, once it is predicted to gain under 4 meV more in the first or 8 meV in the second, and that gain is counted. One that runs out of steps may have up to 50 meV left. The size correction (after Kumagai and Oba) uses a static permittivity of 8.5 to 8.6 by axis. Of three sites it is on the one that is lowest at a charge of 0, by 0.01 and 0.02 eV in PBEsol. Its other charges were started only there, and on another site its levels may differ. Of the four sites that S has, only three were calculated.", "Aligned by the mean electrostatic potential, HSE06's valence-band top lies 0.46 eV below r²SCAN's, and its conduction-band bottom 0.19 eV above r²SCAN's, whose gap is 2.73 eV with the supercell's settings. Unless it is said below, a deep level stays put while those edges move, so its depth changes by that edge's shift.", "The defect is neutral at every Fermi level, with no level in the gap. No negative state was found to be stable in the gap (though the crossing (0/−1) lies only 0.34 eV inside the conduction band).", "At a charge of 0, it has 4 Zn at 2.06 Å, where S had 4 Zn at 2.33 Å.", "With the Fermi level at the valence-band top, the formation energy is 1.70 eV at a charge of +2. By these runs that charge is never stable, and in a larger cell the defect may not keep it.", "At a charge of −1 and −2, where it isn't stable, the last carriers may be the band's own, which only so small a cell holds near the defect. An electron that might trap itself beside it wasn't sought. Only the nearest neighbours are listed, so longer bonds may be left out. HSE06 often makes so wide a gap too narrow, by a few tenths of an eV or, in the widest, by over 2 eV, so levels may lie further from one edge or both than is given, and one just inside the true gap may be missed. The edges' error also passes into the formation energies of charged states, and of those with a shallow or localised carrier.", "Another form of this crystal is 1 meV per atom lower, so this one may be unstable to a distortion that this supercell can't hold."]}, "run_times": {"this_property": ["Our DFT code, r²SCAN single point (16 atoms, 36 k-points): 8 s on 4 vCPUs (Intel Xeon 6975P-C).", "Our DFT code, HSE06 single point (16 atoms, 36 k-points): 28 s on 16 vCPUs (AMD EPYC).", "Our DFT code, r²SCAN single point with band energies (16 atoms, 128 k-points, bands at 4 k-points): 19 s on 4 vCPUs (Intel Xeon 6975P-C).", "Our DFT code, r²SCAN DFPT Γ-point phonons, permittivity and Born charges with their ground state (16 atoms, 98 k-points, further k-points of its own for the field's response): 97 s on 16 vCPUs (AMD EPYC).", "pydefect, finite-size charge corrections, 16 runs: 2 to 3 s each on 4 vCPUs, summing to 44 s.", "Its runs, timed or not, include those on the perfect crystal, and any on an element, but not those behind its hull of competing phases."]}}